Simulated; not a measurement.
{"formula": "InSe", "space_group": "Pnnm", "property": "infrared spectrum", "method": {"name": "r²SCAN+rVV10, from the harmonic vibrations at Γ and the Born charges, with the response to a field in r²SCAN", "program": "dft", "known_error": "In our tests of r²SCAN on 200 measured infrared and Raman lines of 41 crystals, half of the frequencies were within 1.6% and nine in ten within 7%, soft ones worst, but no intensity was compared with a measurement."}, "notes": ["Only a few kinds of bond are examined in naming a mode's motion, so it may also stretch others.", "The lines are at their harmonic, transverse frequencies. Stability away from Γ wasn't calculated. Intensities are areas, averaged over directions and for a mole of the formula as it's written. A relative one has the largest as 100, and is null where symmetry forbids the line. Brackets give the direction of the field that is absorbed. Only the main shares of the kinetic energy are given."], "caution": "The crystal's structure or ground state is in some doubt; see the notes after the results.", "values": {"infrared_active_lines": 7, "strongest_line_cm-1": 146, "its_intensity_km_per_mol": 189, "total_intensity_km_per_mol": 501, "highest_polar_longitudinal_frequency_cm-1": 205, "lines": [{"frequency_cm-1": 37, "symmetry": "B2g", "relative_intensity": null, "raman_active": true, "kinetic_energy": "In 65%, Se 35%"}, {"frequency_cm-1": 49, "symmetry": "Ag", "relative_intensity": null, "raman_active": true, "kinetic_energy": "In 68%, Se 32%"}, {"frequency_cm-1": 56, "symmetry": "Au", "relative_intensity": null, "raman_active": false, "kinetic_energy": "In 80%, Se 20%"}, {"frequency_cm-1": 58, "symmetry": "B3g", "relative_intensity": null, "raman_active": true, "kinetic_energy": "In 83%, Se 17%"}, {"frequency_cm-1": 65, "symmetry": "B2u (∥ b)", "relative_intensity": 3, "raman_active": false, "kinetic_energy": "In 77%, Se 23%"}, {"frequency_cm-1": 81, "symmetry": "B1g", "relative_intensity": null, "raman_active": true, "kinetic_energy": "In 70%, Se 30%"}, {"frequency_cm-1": 81, "symmetry": "B3u (∥ a)", "relative_intensity": 9, "raman_active": false, "kinetic_energy": "In 67%, Se 33%"}, {"frequency_cm-1": 104, "symmetry": "Ag", "relative_intensity": null, "raman_active": true, "kinetic_energy": "Se 72%, In 28%"}, {"frequency_cm-1": 127, "symmetry": "B1g", "relative_intensity": null, "raman_active": true, "kinetic_energy": "Se 56%, In 44%"}, {"frequency_cm-1": 140, "symmetry": "B3u (∥ a)", "relative_intensity": 46, "raman_active": false, "kinetic_energy": "In 52%, Se 48%", "motion": "stretches In–Se"}, {"frequency_cm-1": 143, "symmetry": "B2g", "relative_intensity": null, "raman_active": true, "kinetic_energy": "Se 65%, In 35%", "motion": "stretches In–Se"}, {"frequency_cm-1": 146, "symmetry": "B1u (∥ c)", "relative_intensity": 100, "raman_active": false, "kinetic_energy": "Se 59%, In 41%", "motion": "stretches In–Se"}, {"frequency_cm-1": 164, "symmetry": "B2u (∥ b)", "relative_intensity": 33, "raman_active": false, "kinetic_energy": "Se 61%, In 39%"}, {"frequency_cm-1": 166, "symmetry": "B1g", "relative_intensity": null, "raman_active": true, "kinetic_energy": "Se 73%, In 27%"}, {"frequency_cm-1": 170, "symmetry": "B3g", "relative_intensity": null, "raman_active": true, "kinetic_energy": "Se 83%, In 17%", "motion": "stretches In–Se"}, {"frequency_cm-1": 174, "symmetry": "Au", "relative_intensity": null, "raman_active": false, "kinetic_energy": "Se 80%, In 20%", "motion": "stretches In–Se"}, {"frequency_cm-1": 177, "symmetry": "Ag", "relative_intensity": null, "raman_active": true, "kinetic_energy": "Se 52%, In 48%"}, {"frequency_cm-1": 178, "symmetry": "B2u (∥ b)", "relative_intensity": 53, "raman_active": false, "kinetic_energy": "Se 75%, In 25%", "motion": "stretches In–Se"}, {"frequency_cm-1": 186, "symmetry": "B3u (∥ a)", "relative_intensity": 20, "raman_active": false, "kinetic_energy": "Se 79%, In 21%", "motion": "stretches In–Se"}, {"frequency_cm-1": 214, "symmetry": "Ag", "relative_intensity": null, "raman_active": true, "kinetic_energy": "In 56%, Se 44%", "motion": "stretches In–Se"}, {"frequency_cm-1": 234, "symmetry": "B1g", "relative_intensity": null, "raman_active": true, "kinetic_energy": "In 59%, Se 41%", "motion": "stretches In–Se"}]}, "structure": {"cell": {"a": 4.604, "b": 11.074, "c": 4.125}, "sites": [["In", "4g", 0.114, 0.1176, 0], ["Se", "4g", 0.016, 0.6497, 0]], "relaxed_in": "r²SCAN+rVV10", "starting_structure": "a calculated one from the Alexandria database"}, "ground_state": {"method": "r²SCAN+rVV10", "program": "dft", "energy_above_hull_meV_per_atom": 16, "magnetic_order": "none"}, "notes_on_the_results": {"notes": ["By symmetry, the optical modes are 4Ag + 4B1g + 2B2g + 2B3g, seen in Raman spectra alone; B1u + 3B2u + 3B3u, seen in infrared spectra alone; and 2Au, seen in neither.", "The Born charges, as means over directions and each element's atoms, are 2.80 for In and −2.80 for Se. A line's dipole needn't follow from the mean Born charges, since their principal values run from −3.20 to −2.17 for Se.", "The remaining notes are on the crystal's structure and ground state.", "The crystal lies 16 meV per atom above another structure of this formula, one from the Materials Project in space group R3m.", "At its size, the gap in r²SCAN+rVV10 is typically 20 to 40% too narrow, by our tests, and can be under half the real one."]}, "run_times": {"this_property": ["r²SCAN+rVV10 finite-difference Γ-point phonons with their ground state (8 atoms, 72 k-points): 25 s on 16 vCPUs (AMD EPYC).", "r²SCAN DFPT permittivity and Born charges with their ground state (8 atoms, 72 k-points, 360-point k-mesh for the density and further k-points of its own for the field's response): 60 s on 16 vCPUs (AMD EPYC).", "Together these used 23 vCPU-minutes."]}}